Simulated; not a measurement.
{"formula": "CaNi4Au8", "space_group": "I4/mmm", "property": "Bader charges", "method": {"name": "r²SCAN, with Bader's analysis of the density", "program": "our DFT code", "known_error": "In our tests on over 100 crystals, our DFT code's and VASP's mean charges of an element differed by 0.01 e in the median, and by about 0.3 e at most, in perchlorates, where our DFT code's match a calculation with all the electrons."}, "notes": ["Sites are numbered by element in the order of the structure's list, and are given only where an element's atoms differ by 0.05 e or more.", "A Bader charge is not an oxidation state: in a salt it's usually smaller, and in an alloy it also counts how the atoms share the space.", "Our own script averages the atoms' charges, and gives any maximum of the density on a bond between two like atoms of a non-metal or metalloid to those atoms.", "Electrons between the atoms, as in an electride, count as an atom's unless the density has a maximum there.", "The values leave out spin–orbit coupling."], "caution": "The crystal's structure or ground state is in some doubt; see the notes after the results.", "structure": {"cell": {"a": 8.999, "c": 5.221}, "sites": [["Ca", "2a", 0, 0, 0], ["Ni", "8f", 0.25, 0.25, 0.25], ["Au", "8i", 0.3319, 0, 0], ["Au", "8j", 0.2781, 0.5, 0]], "relaxed_in": "r²SCAN", "starting_structure": "a calculated one from the Alexandria database"}, "values": {"mean_charges_e": {"Ca": 1.49, "Ni": 0.25, "Au": -0.31}, "charges_of_unlike_sites_e": {"Au1": -0.28, "Au2": -0.35}, "mean_basin_volumes_Å3": {"Ca": 12.6, "Ni": 11.2, "Au": 19.2}}, "ground_state": {"method": "r²SCAN", "program": "our DFT code", "energy_above_hull_meV_per_atom": 52, "magnetic_order": "antiferromagnetic", "kind_of_order_is_decided_in_this_method": false}, "notes_on_the_results": {"notes": ["The remaining notes are on the crystal's structure and ground state.", "The magnetic order is undecided, since the lowest states are too close to rank with confidence. DFT often gives a metal weak moments that the real one lacks, so this one's may not be real."]}, "run_times": {"this_property": ["Our DFT code, r²SCAN single point with Bader charges (26 atoms, 250 k-points, spin-polarised): 3.6 min on 16 vCPUs (Intel Xeon)."]}}